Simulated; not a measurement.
{"formula": "Pt2SnBi2", "space_group": "P2_1/m", "property": "Mössbauer parameters", "of": {"nucleus": "119Sn"}, "method": {"name": "r²SCAN+rVV10", "program": "dft", "known_error": "In our tests its isomer shifts missed 27 measured ones by 0.12 mm/s on average, and its splittings were typically a quarter off, and too large for tin(II)."}, "notes": ["The parameters are for atoms at rest. Velocities are for the γ ray of 23.87 keV. The splitting has the sign of eQVzz, for the excited level's tabulated quadrupole moment Q of −132 mb (Stone, IAEA, INDC(NDS)-0833, 2021).", "The isomer shift is against CaSnO₃ or SnO₂, from the density at the nucleus by a straight line that is fitted to the measured shifts of 27 sites. How well it ranks similar crystals hasn't been tested.", "Spin–orbit coupling is left out, which can move the gradients at and beside Pt, Sn and Bi. In our tests it moved some heavy elements' by next to nothing, and Bi's in Bi₂Se₃ by over half."], "structure": {"cell": {"a": 6.827, "b": 4.087, "c": 9.05, "beta": 99.42}, "sites": [["Pt", "2e", 0.1492, 0.25, 0.1883], ["Pt", "2e", 0.2678, 0.25, 0.5074], ["Sn", "2e", 0.9511, 0.25, 0.6448], ["Bi", "2e", 0.5548, 0.25, 0.3134], ["Bi", "2e", 0.7867, 0.25, 1.0079]], "relaxed_in": "r²SCAN+rVV10", "starting_structure": "a calculated one from the Alexandria database"}, "values": {"sites": {"Sn": {"isomer_shift_mm_per_s": 1.99, "quadrupole_splitting_mm_per_s": -1.24, "Vzz_1e21_V_per_m2": 14.8, "asymmetry": 0.16, "Vzz_axis": "at 81° to its shortest bond (to Pt)"}}}, "ground_state": {"method": "r²SCAN+rVV10", "program": "dft", "energy_above_hull_meV_per_atom": 72, "magnetic_order": "none"}, "notes_on_the_results": {"notes": ["By Löwdin's projections, Sn's valence shell holds 1.56 s and 2.50 p electrons, of which the p orbital along the axis of Vzz holds 0.74 electrons, and the two across it 0.88 each on average. These counts move charge from anions to cations, so they compare only between sites with like neighbours, and to about 0.03 electron. In our tests an imbalance of under 0.2 electron followed the gradient poorly. In a few test crystals an s electron was worth about +3.6 mm/s of shift, and a p electron −0.4."]}, "run_times": {"this_property": ["r²SCAN+rVV10 single point with electric field gradients, 2 runs (10 atoms): 25 s (768 k-points) and 44 s (1,560 k-points) on 16 vCPUs (AMD EPYC).", "r²SCAN+rVV10 single point (10 atoms, 336 k-points): 23 s on 16 vCPUs (AMD EPYC).", "Together these used 25 vCPU-minutes."]}}